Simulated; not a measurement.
{"formula": "Ni3Sn(PO4)4", "space_group": "Pm", "property": "Mössbauer parameters", "of": {"nucleus": "119Sn"}, "method": {"name": "r²SCAN", "program": "dft", "known_error": "In our tests its isomer shifts missed 27 measured ones by 0.12 mm/s on average, and its splittings were typically a quarter off, and too large for tin(II)."}, "notes": ["The parameters are for atoms at rest. Velocities are for the γ ray of 23.87 keV. They are calculated without the U, on the structure and in the magnetic order that r²SCAN+U gave. The splitting has the sign of eQVzz, for the excited level's tabulated quadrupole moment Q of −132 mb (Stone, IAEA, INDC(NDS)-0833, 2021).", "The hyperfine field rests on the calculated magnetic order, leaves out its orbital and dipolar parts, and isn't given as a value. At Sb in Pd₂MnSb it was 15% too large (Phys. Rev. C 13, OSTI 7362589).", "The isomer shift is against CaSnO₃ or SnO₂, from the density at the nucleus by a straight line that is fitted to the measured shifts of 27 sites. How well it ranks similar crystals hasn't been tested.", "Spin–orbit coupling is left out, which can move the gradients at and beside Sn. In our tests it moved some heavy elements' by next to nothing, and Bi's in Bi₂Se₃ by over half.", "The gradients are those of the magnetic state, whose order, uneven filling of the orbitals or slight distortion can give a site a gradient or an asymmetry that the structure's symmetry forbids.", "The remaining notes are on the crystal's structure and ground state.", "r²SCAN+U can choose the wrong magnetic order, or give one to a crystal that really has none."], "caution": "The crystal's structure or ground state is in some doubt; see the notes after the results.", "structure": {"cell": {"a": 4.767, "b": 5.743, "c": 9.725, "beta": 90.31}, "sites": [["Ni", "1a", 0, 0, 0], ["Ni", "1a", 0.3618, 0, 0.5012], ["Ni", "1b", 0.5039, 0.5, 0.9535], ["Sn", "1b", 0.8695, 0.5, 0.4491], ["P", "1a", 0.5467, 0, 0.821], ["P", "1a", 0.8175, 0, 0.3088], ["P", "1b", 0.0533, 0.5, 0.128], ["P", "1b", 0.3084, 0.5, 0.6439], ["O", "1a", 0.1265, 0, 0.3377], ["O", "1a", 0.2291, 0, 0.8401], ["O", "1a", 0.5964, 0, 0.6673], ["O", "1a", 0.7536, 0, 0.1565], ["O", "1b", 0.1179, 0.5, 0.2836], ["O", "1b", 0.259, 0.5, 0.7964], ["O", "1b", 0.6211, 0.5, 0.6141], ["O", "1b", 0.7356, 0.5, 0.1135], ["O", "2c", 0.1549, 0.2939, 0.5673], ["O", "2c", 0.2024, 0.2906, 0.0587], ["O", "2c", 0.6629, 0.2084, 0.3838], ["O", "2c", 0.6989, 0.2084, 0.893]], "relaxed_in": "r²SCAN+U (U = 2.4 eV on Ni)", "starting_structure": "a calculated one from the Alexandria database"}, "values": {"sites": {"Sn": {"isomer_shift_mm_per_s": -0.06, "quadrupole_splitting_mm_per_s": -0.71, "Vzz_1e21_V_per_m2": 7.83, "asymmetry": 0.75, "Vzz_axis": "at 85° to its shortest bond (to O)", "contact_hyperfine_field_T": null}}}, "ground_state": {"method": "r²SCAN+U", "program": "dft", "energy_above_hull_meV_per_atom": 98, "magnetic_order": "ferromagnetic", "kind_of_order_is_decided_in_this_method": false}, "notes_on_the_results": {"notes": ["At Sn the calculation gives a contact hyperfine field of +2.3 T, counted as positive along the crystal's net spin moment.", "By Löwdin's projections, Sn's valence shell holds 0.78 s and 1.37 p electrons, of which the p orbital along the axis of Vzz holds 0.43 electrons, and the two across it 0.47 each on average. These counts move charge from anions to cations, so they compare only between sites with like neighbours, and to about 0.03 electron. In our tests an imbalance of under 0.2 electron followed the gradient poorly. In a few test crystals an s electron was worth about +3.6 mm/s of shift, and a p electron −0.4.", "The remaining notes are on the crystal's structure and ground state.", "The magnetic order is undecided, since the lowest states are too close to rank with confidence.", "The electrons with a U may settle in several states, and this is the lowest that a search found in this cell.", "The ground state's Fermi level lies about 0.5 eV below a gap of about 2.4 eV, with 2 holes between them for every 24 atoms.", "The crystal comes out as a metal with its U, which suits insulators: a U favours moments, and an order of charges or orbitals that would open a gap can be missed."]}, "run_times": {"this_property": ["r²SCAN single point (24 atoms, 36 k-points, spin-polarised): 62 s on 4 vCPUs (AMD EPYC).", "r²SCAN single point, 2 runs (24 atoms, 336 k-points, spin-polarised): 2.8 to 3.1 min each on 16 vCPUs (AMD EPYC).", "r²SCAN single point with electric field gradients, 2 runs (24 atoms, spin-polarised): 2.3 min (336 k-points) and 4.5 min (700 k-points) on 16 vCPUs (AMD EPYC).", "Together these used 3.5 vCPU-hours."]}}